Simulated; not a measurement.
{"formula": "RbTlMn2Br6", "space_group": "C2/c", "property": "orbital make-up of the electronic states", "method": {"name": "r²SCAN+U+rVV10 (U = 1.7 eV on Mn), with Löwdin's projections of the states", "program": "our DFT code", "known_error": "In our tests on eleven compounds of Cr to Ni, VASP's U, which acts on other orbitals than our DFT code's, gave the d states 1 to 9 points more of the valence edge, in one made the lowest empty state another band's, and moved the d states' centre up by up to 0.4 eV and the anion's p down by up to 0.6 in the five where those were compared, while another choice of orbitals often changes a share by 10 to 60% of itself."}, "notes": ["Our DFT code projects the states on free atoms' orbitals, made orthogonal by Löwdin's method, and our own script averages over energy, so counts and shares are approximate.", "A shell's centre is the mean energy of the middle 80% of its filled states, over all its element's atoms, and its marks are the means around their 10% and 90% points. Its count includes its share of the bonds, so a formally empty shell has one too.", "Energies are from the valence-band top, and states are counted down to −12 eV, or −17 for Rb 4p, Tl 6s, Tl 6p and Br 4p. A shell may have gaps between its marks, so its centre is a mean and needn't be a level. Weight in a distant band can pull a mark far out, and the centre too.", "The U lowers the filled states of the shell that it acts on and raises the empty ones, so these figures depend on its size.", "The shares of the highest filled and the lowest empty state are means over any states that are degenerate with them. Those within 0.3 eV can differ, since a flatter band nearby can outweigh that state.", "The rest of the states lies in shells that aren't named, such as most elements' outer s, or in no orbital, as between the atoms. Most metals' empty p shells aren't projected on, so their neighbours' counts and shares take in part of that weight.", "These states are calculated without spin–orbit coupling, which would split Br 4p, Rb 4p and Tl 6p.", "The remaining notes are on the crystal's structure and ground state.", "In our tests on five chlorides and bromides, the gap in r²SCAN with a U was up to 1.5 eV too narrow.", "With spin–orbit coupling a gap in r²SCAN+U+rVV10 is usually too narrow, so it needn't be nearer the real one than the gap without.", "r²SCAN+U+rVV10 can choose the wrong magnetic order, or give one to a crystal that really has none."], "caution": "The crystal's structure or ground state is in some doubt; see the notes after the results.", "values": {"filled_shells": {"Rb 4p": {"electrons_per_atom": 6.0, "centre_eV": -10.09, "lower_mark_eV": -10.1, "upper_mark_eV": -10.1}, "Tl 6s": {"electrons_per_atom": 2.0, "centre_eV": -3.44, "lower_mark_eV": -4.8, "upper_mark_eV": -0.2}, "Tl 6p": {"electrons_per_atom": 0.9, "centre_eV": null, "lower_mark_eV": null, "upper_mark_eV": -1.2}, "Mn 3d": {"electrons_per_atom": 5.2, "centre_eV": -3.53, "lower_mark_eV": -4.4, "upper_mark_eV": -1.4}, "Br 4p": {"electrons_per_atom": 5.6, "centre_eV": -2.14, "lower_mark_eV": -4.0, "upper_mark_eV": -0.9}}, "shares_within_0.3_eV_of_the_valence_band_top_percent": {"Br 4p": 70, "Tl 6s": 24, "Mn 3d": 4, "Tl 6p": 1, "the rest": 1}, "shares_within_0.3_eV_of_the_conduction_band_bottom_percent": {"Mn 3d": 74, "Tl 6p": 8, "Br 4p": 4, "the rest": 15}, "shares_of_the_highest_filled_state_percent": {"Br 4p": 70, "Tl 6s": 24, "Mn 3d": 4, "the rest": 1}, "shares_of_the_lowest_empty_state_percent": {"Mn 3d": 38, "Tl 6p": 18, "Br 4p": 5, "Tl 6s": 1, "the rest": 38}}, "structure": {"cell": {"a": 15.155, "b": 12.16, "c": 7.8, "beta": 108.52}, "sites": [["Rb", "4e", 0, 0.1913, 0.25], ["Tl", "4e", 0, 0.6391, 0.25], ["Mn", "8f", 0.2192, 0.0837, 0.7428], ["Br", "8f", 0.1094, 0.4249, 0.1632], ["Br", "8f", 0.1319, 0.0427, -0.0259], ["Br", "8f", 0.1743, 0.2739, 0.643]], "relaxed_in": "r²SCAN+U+rVV10 (U = 1.7 eV on Mn)", "starting_structure": "a calculated one from the Alexandria database"}, "ground_state": {"method": "r²SCAN+U+rVV10", "program": "our DFT code", "energy_above_hull_meV_per_atom": 87, "magnetic_order": "antiferromagnetic"}, "notes_on_the_results": {"notes": ["Part of Tl 6p lies far down, among the s bands, which pull its lower mark down to −14.3 eV, and can pull its centre too, which comes out at −4.48 eV, so neither is given as a value.", "The highest energy at which Rb 4p holds most of the states is −10.05 eV, and the next band begins 0.05 eV above that.", "The remaining notes are on the crystal's structure and ground state.", "The crystal's relaxation moved far from the starting structure."]}, "run_times": {"this_property": ["Our DFT code, r²SCAN+U+rVV10 single point with density of states (20 atoms, 36 k-points, 288-point k-mesh for the density of states, spin-polarised): 14 min on 16 vCPUs (Intel Xeon)."]}}